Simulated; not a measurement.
{"property": "hyperfine couplings of a paramagnetic defect, as ESR and ENDOR would see them", "host": "bixbyite Y₂O₃", "formula": "Y2O3", "defect": "Al on a site of Y next to Si on a site of Y", "symbol": "Al_Y–Si_Y", "charge": 0, "spin_S": "1/2", "lies_on": "site 1 of Y's 2 kinds (6 O at a mean 2.28 Å in the crystal) and site 2 of Y's 2 kinds (6 O at a mean 2.28 Å in the crystal)", "method": "Every coupling is calculated by DFT, and not measured, in the plane-wave PAW program VASP 6.6.1 (a patched build), with the tensors as in Szász, Hornos, Marsman and Gali (Phys. Rev. B 88, 075202). Each is under its method's name: the screened hybrid HSE06; DD-PBE0, an unscreened hybrid with a share of 1/ε∞ = 0.267 of exact exchange (with ε∞ from r²SCAN in our DFT code); the meta-GGA r²SCAN; or the GGA PBEsol. With less exact exchange a trapped carrier tends to spread further. The cell has 160 sites, on r²SCAN's lattice from our DFT code, with the Γ point alone, a cutoff of 400 eV and the PAW files Al_GW, O, Si_GW and Y_sv. The starting structure and the spin came from an earlier search over sites, shapes and spins, in r²SCAN and HSE06 in our DFT code. HSE06 relaxed it at that spin, aiming at forces under 0.05 eV/Å. Each method was then made self-consistent at that one structure and spin, from HSE06's orbitals. The contact term includes VASP's perturbative term for the core's polarisation at O, which VASP finds with a GGA's potential in every method. It leaves out the frozen core's polarisation at Al, Si and Y. The calculation is scalar-relativistic, with no spin–orbit coupling, and so has no g shift and no orbital term. It has no vibrations either. Nuclear spins, moments and abundances are from EasySpin's table, after Stone (IAEA INDC(NDS)-0658 and 0650).", "lab_check": "Couplings of a host's own d metal, or of a guest like it, with spin in its d shell are hardly checked, and may be as poor as those of other transition metals. For transition-metal guests' own nuclei, the method missed its check against 28 measured couplings: HSE06's median error in a coupling's size was 39%, with 8 within 30%. DD-PBE0's was 39%, r²SCAN's 51% and PBEsol's 48%. Even the 16 d³ and d⁵ ions of V to Fe, which have little orbital moment, were all too small in size in HSE06, by 30 to 57%. The 5 d⁷ and d⁸ ions of Co, Ni and Cu, whose orbital term is left out, were all too large, by 15 to 216%. For nuclei other than transition-metal guests' own, the method passed its check against 73 measured couplings of 45 centres: HSE06's median error in a coupling's size was 7%, with 65 within 30%. DD-PBE0's was 7%, r²SCAN's 10% and PBEsol's 19%. HSE06's median error in 16 measured quadrupole couplings' sizes was 8%, and 58 of 71 centres had the point group of their source's model. Signs weren't checked, and many of the measured values were read from abstracts or from others' tables. Another 8 measured centres have no finished calculation.", "known_error": "In tests in HSE06 on a few centres, the largest coupling of the atom with the most spin changed by up to 7% in a cell twice as large (5 centres, in SiC, AlN, Si₃N₄ and HfO₂), by up to 3% with a higher cutoff and finer grids (9 centres), and by under 1% when relaxed further (10). In the first two of those tests, weaker couplings changed by up to 11% and 6%. All of those were at the Γ point. For five more centres in smaller cells of InGaZnO₄, In₂O₃ and ZnO, three of them at a mean-value point, the higher cutoff and finer grids changed none by over 4%. In narrower gaps the spin reaches further, and the errors are larger: for Se⁺ in Si, in PBEsol, 512 sites on a mesh changed the nearest Si's coupling by about 20%, and a weaker one by over a factor of two. Each PAW file was tested on a few small radicals or free ions, against all-electron X2C in PySCF in the same functional, with the coupling's operator by our own code. Each isotope below has VASP's error in a for the worst test with s-like spin, and for the worst with pure p or d spin, whose a comes from polarisation alone, where there was such a test. Those errors are percentages of the all-electron HSE06 value, and a positive one lies on the side away from zero. With p or d spin, much of r²SCAN's and PBEsol's difference from HSE06 in a is this error in the core's treatment, so b and the atoms' spins compare the functionals more fairly. The field gradients weren't tested in that way. Quadrupole couplings of B, Zn, Ga, Ge and In may be somewhat off. Searching 61 defects again, with three times the random moves, found a lower state at 7 of their 183 stable charges (4%).", "definitions": "Couplings are for H = S·A·I, with the state's whole spin S, and include the sign of the isotope's magnetic moment. The isotropic part a is the contact term. The axial part b is half of the dipolar principal value of largest size, so an axial tensor has a + 2b along its axis and a − b across it. At g = 2, 28.0 MHz splits a line by 1 mT. Vzz is the electric field gradient's principal value of largest size, and η is |Vxx − Vyy|/|Vzz|. In the methods other than HSE06, b and Vzz are from the principal values whose axes lie nearest to HSE06's. An atom's spin is the net spin, in electrons, of all the space that is nearer to it than to any other atom, so a vacancy's is shared among its neighbours. The parts by angular momentum are those within its PAW sphere, which misses much of a diffuse orbital and can take in some of a neighbour's. Places are in Å from the defect's middle. They and the axes are in the Cartesian frame of the primitive cell below. A small v is a vacancy.", "notes": ["In the search this charge was never the lowest, at any Fermi level in the gap, so it would be seen only out of equilibrium, as after light or irradiation.", "Spin lies in the d shell of Y. Except in high-spin d⁵ and octahedral d³, the missing orbital term can change its couplings by up to a factor of three, or even their sign.", "The quadrupole coupling of Al may be somewhat too small, through its PAW file."], "structure_in_HSE06": {"in_words": "One Si lies 0.46 Å from a 6-fold site of Y, with 4 O at 1.66 to 1.69 Å. One Al lies 0.44 Å from a 6-fold site of Y, with 5 O at 1.84 to 2.08 Å. Those two atoms are 4.18 Å apart.", "atoms_as_element_x_y_z_spin": ["Si 1.53 0.18 -1.41 0.00", "Al -1.53 -0.18 1.41 0.00", "O 0.63 -0.88 -2.31 0.05", "O 0.85 1.34 -0.44 0.00", "O 2.58 0.98 -2.45 0.00", "O 2.51 -0.76 -0.40 0.00", "O -2.74 -1.27 2.26 0.00", "O -0.67 -1.35 0.27 0.00", "O -2.08 1.32 2.57 0.00", "O -2.41 0.89 -0.01 0.00", "O -0.02 -0.79 2.71 0.00", "O -0.36 1.81 -2.98 0.00", "Y -1.15 0.10 -4.12 0.24", "Y 1.40 -2.86 -4.11 0.21"]}, "spin_on_all_atoms_by_element": {"HSE06": {"Al": 0.0, "O": 0.38, "Si": 0.01, "Y": 0.62}, "DD-PBE0": {"Al": 0.0, "O": 0.38, "Si": 0.01, "Y": 0.62}, "r²SCAN": {"Al": 0.0, "O": 0.38, "Si": 0.01, "Y": 0.61}, "PBEsol": {"Al": 0.0, "O": 0.39, "Si": 0.01, "Y": 0.6}}, "isotopes": {"²⁹Si": {"I": "1/2", "γ/2π_MHz/T": -8.465, "natural_abundance_percent": 4.6832, "tests_on_radicals": {"with s-like spin": {"all_electron_a_in_HSE06_MHz": -416, "VASP's_error_percent": {"HSE06": 1, "r²SCAN": -5, "PBEsol": 2}}, "with pure p spin": {"all_electron_a_in_HSE06_MHz": -145, "VASP's_error_percent": {"HSE06": 3, "r²SCAN": -15, "PBEsol": 8}}, "VASP's_error_in_b_in_HSE06_percent": -1}}, "²⁷Al": {"I": "5/2", "γ/2π_MHz/T": 11.103, "Q_barn": 0.1466, "natural_abundance_percent": 100.0, "tests_on_radicals": {"with s-like spin": {"all_electron_a_in_HSE06_MHz": 640, "VASP's_error_percent": {"HSE06": -1, "r²SCAN": -5, "PBEsol": 0}}, "with pure p spin": {"all_electron_a_in_HSE06_MHz": -118, "VASP's_error_percent": {"HSE06": 4, "r²SCAN": 11, "PBEsol": -4}}, "VASP's_error_in_b_in_HSE06_percent": 0}}, "⁸⁹Y": {"I": "1/2", "γ/2π_MHz/T": -2.095, "natural_abundance_percent": 100.0, "tests_on_radicals": {"with pure d spin": "none", "with s-like spin": {"all_electron_a_in_HSE06_MHz": -782, "VASP's_error_percent": {"HSE06": 3, "r²SCAN": 4, "PBEsol": 3}}, "VASP's_error_in_b_in_HSE06_percent": 8}}, "¹⁷O": {"I": "5/2", "γ/2π_MHz/T": -5.774, "Q_barn": -0.0256, "natural_abundance_percent": 0.038, "tests_on_radicals": {"with s-like spin": {"all_electron_a_in_HSE06_MHz": -275, "VASP's_error_percent": {"HSE06": 3, "r²SCAN": 15, "PBEsol": 6}}, "with pure p spin": {"all_electron_a_in_HSE06_MHz": -58.8, "VASP's_error_percent": {"HSE06": 5, "r²SCAN": 69, "PBEsol": 19}}, "VASP's_error_in_b_in_HSE06_percent": 2}}}, "about_the_shells": "No symmetry was imposed on the runs. The approximate point group has those of the crystal's operations that keep the nearby atoms within 0.07 Å (0.2 Å in a flexible network, if its bonds match), and the main spins and their couplings within 15%, in HSE06 or on a mesh if one was run. Spins and tensors are averaged over it, since the supercell and its k-point often have less symmetry than the defect. Where they split like nuclei by more than that, the group found is too low. A shell is the nuclei of one element that lie about as far from the defect's middle and whose principal values match within about 5% of the largest, by symmetry or by chance. Its values are their mean, and its place, neighbours and axis are those of one of them. Only the defect's own atoms, those with the most spin and the most strongly coupled are given, and none that lies nearly as close to the defect's image in the next cell. The values are for one frozen structure, whose spin can be gathered on fewer atoms than ESR finds. A real centre that hops or tunnels between like distortions shows their average, and one on another of the host's sites may differ.", "approximate_point_group": "C1", "shells": [{"nucleus": "²⁹Si", "count": 1, "role": "the defect's own", "place_Å": "1.53 0.18 -1.41", "from_the_nearest_atom_with_the_most_spin_Å": 3.81, "neighbours": "4 O at 1.66 to 1.69 Å", "spin_on_each_atom": {"HSE06": 0.005, "DD-PBE0": 0.005, "r²SCAN": 0.005, "PBEsol": 0.005}, "spin_in_its_sphere_in_HSE06": {"s": 0.002, "p": 0.002}, "isotropic_a_MHz": {"HSE06": -18.4, "DD-PBE0": -18.0, "r²SCAN": -19.2, "PBEsol": -22.9}, "axial_b_MHz": {"HSE06": -0.68, "DD-PBE0": -0.69, "r²SCAN": -0.7, "PBEsol": -0.57}, "principal_values_in_HSE06_MHz": [-19.7, -17.8, -17.6], "axis_of_b_in_HSE06": "0.71 0.67 0.23"}, {"nucleus": "²⁷Al", "count": 1, "role": "the defect's own", "place_Å": "-1.53 -0.18 1.41", "from_the_nearest_atom_with_the_most_spin_Å": 5.55, "neighbours": "5 O at 1.84 to 2.08 Å", "spin_on_each_atom": {"HSE06": 0.0, "DD-PBE0": 0.0, "r²SCAN": 0.001, "PBEsol": 0.002}, "isotropic_a_MHz": {"HSE06": 1.92, "DD-PBE0": 1.64, "r²SCAN": 3.12, "PBEsol": 9.11}, "axial_b_MHz": {"HSE06": 0.07, "DD-PBE0": 0.07, "r²SCAN": 0.06, "PBEsol": 0.06}, "principal_values_in_HSE06_MHz": [2.06, 1.87, 1.84], "axis_of_b_in_HSE06": "-0.37 0.13 0.92", "quadrupole_coupling_eQVzz/h_MHz": {"HSE06": -8.94, "DD-PBE0": -8.96, "r²SCAN": -8.5, "PBEsol": -8.56}, "η_in_HSE06": 0.91}, {"nucleus": "⁸⁹Y", "count": 1, "role": "the one with the most spin in HSE06", "place_Å": "-1.15 0.10 -4.12", "neighbours": "6 O at 2.20 to 2.72 Å", "spin_on_each_atom": {"HSE06": 0.243, "DD-PBE0": 0.243, "r²SCAN": 0.241, "PBEsol": 0.216}, "spin_in_its_sphere_in_HSE06": {"s": 0.019, "p": 0.038, "d": 0.101, "f": 0.002}, "isotropic_a_MHz": {"HSE06": -85.7, "DD-PBE0": -86.0, "r²SCAN": -87.7, "PBEsol": -84.8}, "axial_b_MHz": {"HSE06": -4.57, "DD-PBE0": -4.68, "r²SCAN": -4.83, "PBEsol": -3.89}, "principal_values_in_HSE06_MHz": [-94.9, -81.7, -80.6], "axis_of_b_in_HSE06": "-0.60 0.78 0.18"}, {"nucleus": "⁸⁹Y", "count": 1, "place_Å": "1.40 -2.86 -4.11", "from_the_nearest_atom_with_the_most_spin_Å": 3.91, "neighbours": "6 O at 2.22 to 2.79 Å", "spin_on_each_atom": {"HSE06": 0.215, "DD-PBE0": 0.215, "r²SCAN": 0.211, "PBEsol": 0.187}, "spin_in_its_sphere_in_HSE06": {"s": 0.015, "p": 0.04, "d": 0.086, "f": 0.003}, "isotropic_a_MHz": {"HSE06": -68.3, "DD-PBE0": -68.8, "r²SCAN": -67.7, "PBEsol": -66.1}, "axial_b_MHz": {"HSE06": -5.11, "DD-PBE0": -5.21, "r²SCAN": -5.43, "PBEsol": -4.39}, "principal_values_in_HSE06_MHz": [-78.5, -64.0, -62.3], "axis_of_b_in_HSE06": "0.73 -0.62 0.29"}, {"nucleus": "¹⁷O", "count": 1, "place_Å": "0.63 -0.88 -2.31", "from_the_nearest_atom_with_the_most_spin_Å": 2.72, "neighbours": "1 Si at 1.66 Å and 3 Y at 2.47 to 2.79 Å", "spin_on_each_atom": {"HSE06": 0.051, "DD-PBE0": 0.052, "r²SCAN": 0.049, "PBEsol": 0.045}, "spin_in_its_sphere_in_HSE06": {"s": 0.004, "p": 0.008}, "isotropic_a_MHz": {"HSE06": -35.4, "DD-PBE0": -35.9, "r²SCAN": -36.4, "PBEsol": -34.3}, "core's_part_of_a_in_HSE06_MHz": 0.78, "axial_b_MHz": {"HSE06": -1.95, "DD-PBE0": -2.02, "r²SCAN": -2.13, "PBEsol": -1.36}, "principal_values_in_HSE06_MHz": [-39.3, -33.6, -33.2], "axis_of_b_in_HSE06": "0.16 0.06 0.99", "quadrupole_coupling_eQVzz/h_MHz": {"HSE06": -4.0, "DD-PBE0": -4.0, "r²SCAN": -3.79, "PBEsol": -3.7}, "η_in_HSE06": 0.18}, {"nucleus": "¹⁷O", "count": 1, "place_Å": "-0.18 -3.82 -5.46", "from_the_nearest_atom_with_the_most_spin_Å": 4.26, "neighbours": "4 Y at 2.23 to 2.29 Å", "spin_on_each_atom": {"HSE06": 0.066, "DD-PBE0": 0.067, "r²SCAN": 0.064, "PBEsol": 0.058}, "spin_in_its_sphere_in_HSE06": {"s": 0.002, "p": 0.013}, "isotropic_a_MHz": {"HSE06": -17.2, "DD-PBE0": -17.7, "r²SCAN": -18.8, "PBEsol": -15.5}, "core's_part_of_a_in_HSE06_MHz": 2.0, "axial_b_MHz": {"HSE06": -3.36, "DD-PBE0": -3.44, "r²SCAN": -3.65, "PBEsol": -2.73}, "principal_values_in_HSE06_MHz": [-24.0, -14.2, -13.5], "axis_of_b_in_HSE06": "-0.10 0.99 0.09", "quadrupole_coupling_eQVzz/h_MHz": {"HSE06": -1.02, "DD-PBE0": -1.03, "r²SCAN": -1.07, "PBEsol": -0.99}, "η_in_HSE06": 0.19}, {"nucleus": "¹⁷O", "count": 1, "place_Å": "-2.36 -1.41 -5.49", "from_the_nearest_atom_with_the_most_spin_Å": 2.37, "neighbours": "4 Y at 2.22 to 2.37 Å", "spin_on_each_atom": {"HSE06": 0.059, "DD-PBE0": 0.06, "r²SCAN": 0.057, "PBEsol": 0.051}, "spin_in_its_sphere_in_HSE06": {"s": 0.002, "p": 0.012}, "isotropic_a_MHz": {"HSE06": -16.8, "DD-PBE0": -17.1, "r²SCAN": -18.2, "PBEsol": -15.2}, "core's_part_of_a_in_HSE06_MHz": 1.89, "axial_b_MHz": {"HSE06": -3.0, "DD-PBE0": -3.08, "r²SCAN": -3.3, "PBEsol": -2.38}, "principal_values_in_HSE06_MHz": [-22.8, -14.0, -13.6], "axis_of_b_in_HSE06": "0.94 -0.27 0.20", "quadrupole_coupling_eQVzz/h_MHz": {"HSE06": -0.94, "DD-PBE0": -0.96, "r²SCAN": -1.01, "PBEsol": -0.89}, "η_in_HSE06": 0.43}, {"nucleus": "¹⁷O", "count": 1, "place_Å": "2.66 -1.31 -5.09", "from_the_nearest_atom_with_the_most_spin_Å": 4.18, "neighbours": "4 Y at 2.22 to 2.30 Å", "spin_on_each_atom": {"HSE06": 0.06, "DD-PBE0": 0.06, "r²SCAN": 0.059, "PBEsol": 0.052}, "spin_in_its_sphere_in_HSE06": {"s": 0.002, "p": 0.01}, "isotropic_a_MHz": {"HSE06": -14.5, "DD-PBE0": -14.9, "r²SCAN": -16.3, "PBEsol": -13.1}, "core's_part_of_a_in_HSE06_MHz": 1.57, "axial_b_MHz": {"HSE06": -2.63, "DD-PBE0": -2.71, "r²SCAN": -2.99, "PBEsol": -2.08}, "principal_values_in_HSE06_MHz": [-19.8, -12.1, -11.7], "axis_of_b_in_HSE06": "0.99 -0.08 0.10", "quadrupole_coupling_eQVzz/h_MHz": {"HSE06": -0.76, "DD-PBE0": -0.77, "r²SCAN": -0.81, "PBEsol": -0.73}, "η_in_HSE06": 0.97}], "agreement_between_methods": {"about": "Each is against HSE06. The overlap is 1 − Σ|s − s′|/Σ(|s| + |s′|) over all atoms, and is 1 where their spins are the same. The counts and the mean are over the shells above that have a principal value of 5 MHz or more in HSE06, and the mean is of the changes' sizes, in the principal value whose axis lies nearest to that of HSE06's largest. DD-PBE0 has nearly HSE06's share of exact exchange in this host, so their agreement is little test.", "DD-PBE0": {"overlap_of_the_atoms'_spins": 1.0, "shells_with_the_same_sign_of_a": "7 of 7", "same_strongest_shell": true, "mean_change_in_the_largest_principal_value_percent": 2}, "r²SCAN": {"overlap_of_the_atoms'_spins": 0.98, "shells_with_the_same_sign_of_a": "7 of 7", "same_strongest_shell": true, "mean_change_in_the_largest_principal_value_percent": 6}, "PBEsol": {"overlap_of_the_atoms'_spins": 0.9, "shells_with_the_same_sign_of_a": "7 of 7", "same_strongest_shell": true, "mean_change_in_the_largest_principal_value_percent": 10}}, "host_crystal": {"space_group": "Ia-3", "primitive_cell_Å": ["5.3045 5.3045 5.3045", "5.3045 -5.3045 -5.3045", "-5.3045 5.3045 -5.3045"], "supercell_matrix": [[-1, 1, 0], [0, -1, 1], [1, 2, 1]], "nearest_image_Å": 15}, "run_times": ["a rough start in PBEsol or PBEsol+U, an HSE06 relaxation, and the couplings in HSE06 and then in the three other methods, in VASP (160 atoms): 6,216 s on 32 vCPUs (AMD EPYC)."]}